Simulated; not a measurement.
{"material": "amorphous Y₀.₇La₀.₃O₁.₅ on 4H-SiC", "family": "amorphous insulators on GaN and silicon carbide", "design": {"channel": "4H-SiC", "host": "Y", "guest": "La", "share": 0.3, "nitrogen": 0}, "what": "one periodic stack of partly crystallised Y₀.₇La₀.₃O₁.₅ and 4H-SiC(0001), with two interfaces", "formula": "La11Y25C120H24O66Si120", "method": "Quenched from the melt with the learned potential PET-MAD, and partly relaxed in r²SCAN with the channel's inner planes held. The barriers use this stack's line-up, HSE06 edges for the channel, and dielectric-dependent PBE0 edges for the vibrating glass. The channel is two mirrored halves, whose backs are capped with hydrogen and face each other across a gap.", "check_against_measurements": {"summary": "Barriers for holes were compared with 18 photoemission values from three groups, mostly of simple oxides on GaN. A change of insulator within one group's values was 0.63 eV off, against 1.03 eV for predicting no change, but among the metal oxides alone it was hardly better than predicting no change. Barriers for electrons failed the same check (1.6 eV off, no better than no change), and oxynitrides, the interface's own dipole and the other properties are unchecked.", "properties": {"barrier for holes": {"bar": "missed, with an error in a change of 0.63 eV, where 0.5 was allowed and predicting no change gives 1.03", "least_change_taken_as_resolved": "0.65 eV"}}, "failed": {"barrier for electrons": "an error in a change of 1.63 eV, against a bar of 0.50 and 1.60 for predicting no change"}}, "known_limit": "Against 12 measured cases on GaN and SiC, ten of this method's conduction edges were within about 0.8 eV, as often high as low. MgO's was about 3 eV too low, and that of an oxide of Al and Ti 1.5 eV too high. So a change in the barrier for electrons between insulators was no better than predicting none.", "caveats": ["By our own rule, a cell is partly crystallised if its cations' strongest Bragg peak is over half a perfect crystal's. Glassy ones have 0.15 to 0.4 of it, and some lie between.", "The hybrid's gaps of these glasses can miss those of real films by about 2 eV either way. Silica's is 9.9 eV against a measured 8.9 (Afanas'ev and Stesmans, 2000), and MgO's barriers on GaN are 2.3 eV for holes and 0.1 for electrons, against a measured 1.2 and 2.8 (Supardan and colleagues, 2019)."], "caution": "Some of these results are doubtful; see the notes after them.", "quench_ps": 13.8, "partly_crystallised": true, "strongest_bragg_peak_of_the_cations": 0.701, "barriers_ev": {"electrons": 0.542, "holes": 1.745}, "r2scan_gap_at_one_k_point_ev": 1.446, "largest_force_left_ev_angstrom": 2.121, "structure_from_learned_potential": {"lattice_angstrom": [[9.228, 5.328, 0.0], [-9.228, 5.328, 0.0], [0.0, 0.0, 45.656]], "sites_fractional": [["Si", 0.0012, 0.5046, 0.5963], ["Si", 0.1679, 0.8377, 0.6011], ["Si", 0.9998, 0.0067, 0.602], ["Si", 0.1681, 0.3365, 0.6005], ["Si", 0.3249, 0.6625, 0.6002], ["Si", 0.3359, 0.1703, 0.6002], ["Si", 0.4996, 0.5033, 0.6021], ["Si", 0.6719, 0.8424, 0.6024], ["Si", 0.499, 0.0002, 0.6004], ["Si", 0.665, 0.3341, 0.6023], ["Si", 0.838, 0.6734, 0.6006], ["Si", 0.8372, 0.1785, 0.6005], ["C", 0.1663, 0.6718, 0.5853], ["C", 0.3343, 0.0029, 0.5864], ["C", 0.1676, 0.1697, 0.587], ["C", 0.3341, 0.5013, 0.5866], ["C", 0.4984, 0.8315, 0.5877], ["C", 0.5019, 0.3384, 0.5869], ["C", 0.6679, 0.6713, 0.5881], ["C", 0.8348, 0.0076, 0.5871], ["C", 0.6662, 0.1696, 0.587], ["C", 0.8313, 0.5015, 0.5869], ["C", 0.0018, 0.8398, 0.5868], ["C", 0.0043, 0.3389, 0.5854], ["Si", 0.1667, 0.6677, 0.5445], ["Si", 0.3333, 0.0005, 0.5453], ["Si", 0.1666, 0.1668, 0.5456], ["Si", 0.3339, 0.5, 0.5453], ["Si", 0.5, 0.8328, 0.5458], ["Si", 0.5005, 0.3343, 0.5456], ["Si", 0.6665, 0.6676, 0.546], ["Si", 0.8334, 0.001, 0.5457], ["Si", 0.6662, 0.1671, 0.5456], ["Si", 0.8325, 0.4999, 0.5452], ["Si", 0.0004, 0.835, 0.5456], ["Si", 0.0008, 0.334, 0.5445], ["C", 0.1667, 0.5, 0.5314], ["C", 0.3333, 0.8333, 0.5314], ["C", 0.1667, 1.0, 0.5314], ["C", 0.3333, 0.3333, 0.5314], ["C", 0.5, 0.6667, 0.5314], ["C", 0.5, 0.1667, 0.5314], ["C", 0.6667, 0.5, 0.5314], ["C", 0.8333, 0.8333, 0.5314], ["C", 0.6667, 1.0, 0.5314], ["C", 0.8333, 0.3333, 0.5314], ["C", 0.0, 0.6667, 0.5314], ["C", 0.0, 0.1667, 0.5314], ["Si", 0.1667, 0.5, 0.4899], ["Si", 0.3333, 0.8333, 0.4899], ["Si", 0.1667, 1.0, 0.4899], ["Si", 0.3333, 0.3333, 0.4899], ["Si", 0.5, 0.6667, 0.4899], ["Si", 0.5, 0.1667, 0.4899], ["Si", 0.6667, 0.5, 0.4899], ["Si", 0.8333, 0.8333, 0.4899], ["Si", 0.6667, 1.0, 0.4899], ["Si", 0.8333, 0.3333, 0.4899], ["Si", 0.0, 0.6667, 0.4899], ["Si", 0.0, 0.1667, 0.4899], ["C", 0.1667, 0.6667, 0.4761], ["C", 0.3333, 0.0, 0.4761], ["C", 0.1667, 0.1667, 0.4761], ["C", 0.3333, 0.5, 0.4761], ["C", 0.5, 0.8333, 0.4761], ["C", 0.5, 0.3333, 0.4761], ["C", 0.6667, 0.6667, 0.4761], ["C", 0.8333, 0.0, 0.4761], ["C", 0.6667, 0.1667, 0.4761], ["C", 0.8333, 0.5, 0.4761], ["C", 0.0, 0.8333, 0.4761], ["C", 0.0, 0.3333, 0.4761], ["Si", 0.1667, 0.6667, 0.4348], ["Si", 0.3333, 0.0, 0.4348], ["Si", 0.1667, 0.1667, 0.4348], ["Si", 0.3333, 0.5, 0.4348], ["Si", 0.5, 0.8333, 0.4348], ["Si", 0.5, 0.3333, 0.4348], ["Si", 0.6667, 0.6667, 0.4348], ["Si", 0.8333, 0.0, 0.4348], ["Si", 0.6667, 0.1667, 0.4348], ["Si", 0.8333, 0.5, 0.4348], ["Si", 0.0, 0.8333, 0.4348], ["Si", 0.0, 0.3333, 0.4348], ["C", 1.0, 0.5, 0.4211], ["C", 0.1667, 0.8333, 0.4211], ["C", 0.0, 0.0, 0.4211], ["C", 0.1667, 0.3333, 0.4211], ["C", 0.3333, 0.6667, 0.4211], ["C", 0.3333, 0.1667, 0.4211], ["C", 0.5, 0.5, 0.4211], ["C", 0.6667, 0.8333, 0.4211], ["C", 0.5, 1.0, 0.4211], ["C", 0.6667, 0.3333, 0.4211], ["C", 0.8333, 0.6667, 0.4211], ["C", 0.8333, 0.1667, 0.4211], ["Si", 1.0, 0.5, 0.3796], ["Si", 0.1667, 0.8333, 0.3796], ["Si", 0.0, 0.0, 0.3796], ["Si", 0.1667, 0.3333, 0.3796], ["Si", 0.3333, 0.6667, 0.3796], ["Si", 0.3333, 0.1667, 0.3796], ["Si", 0.5, 0.5, 0.3796], ["Si", 0.6667, 0.8333, 0.3796], ["Si", 0.5, 1.0, 0.3796], ["Si", 0.6667, 0.3333, 0.3796], ["Si", 0.8333, 0.6667, 0.3796], ["Si", 0.8333, 0.1667, 0.3796], ["C", 0.1667, 0.6667, 0.3658], ["C", 0.3333, 0.0, 0.3658], ["C", 0.1667, 0.1667, 0.3658], ["C", 0.3333, 0.5, 0.3658], ["C", 0.5, 0.8333, 0.3658], ["C", 0.5, 0.3333, 0.3658], ["C", 0.6667, 0.6667, 0.3658], ["C", 0.8333, 0.0, 0.3658], ["C", 0.6667, 0.1667, 0.3658], ["C", 0.8333, 0.5, 0.3658], ["C", 0.0, 0.8333, 0.3658], ["C", 0.0, 0.3333, 0.3658], ["H", 0.1667, 0.6667, 0.3424], ["H", 0.3333, 0.0, 0.3424], ["H", 0.1667, 0.1667, 0.3424], ["H", 0.3333, 0.5, 0.3424], ["H", 0.5, 0.8333, 0.3424], ["H", 0.5, 0.3333, 0.3424], ["H", 0.6667, 0.6667, 0.3424], ["H", 0.8333, 0.0, 0.3424], ["H", 0.6667, 0.1667, 0.3424], ["H", 0.8333, 0.5, 0.3424], ["H", 0.0, 0.8333, 0.3424], ["H", 0.0, 0.3333, 0.3424], ["Si", 0.004, 0.5045, 0.0], ["Si", 0.1665, 0.8319, 0.9993], ["Si", 0.9947, 0.0001, 0.9983], ["Si", 0.1657, 0.3332, 0.0046], ["Si", 0.3321, 0.662, 0.9998], ["Si", 0.3321, 0.164, 0.9983], ["Si", 0.4945, 0.4928, 0.9999], ["Si", 0.6612, 0.8237, 0.9995], ["Si", 0.5033, 0.9956, 0.9992], ["Si", 0.6632, 0.329, 0.9985], ["Si", 0.8307, 0.6629, 0.9974], ["Si", 0.835, 0.171, 0.9997], ["C", 0.1684, 0.6679, 0.0144], ["C", 0.3352, 0.9992, 0.0127], ["C", 0.1649, 0.1628, 0.0134], ["C", 0.3333, 0.4984, 0.0152], ["C", 0.4988, 0.8291, 0.0138], ["C", 0.4974, 0.3286, 0.0134], ["C", 0.6642, 0.6604, 0.0134], ["C", 0.8288, 0.9983, 0.0128], ["C", 0.6664, 0.1654, 0.0136], ["C", 0.8319, 0.4976, 0.0126], ["C", 0.9975, 0.8328, 0.0122], ["C", 0.9995, 0.335, 0.0146], ["Si", 0.1671, 0.6673, 0.0552], ["Si", 0.334, 0.0001, 0.0545], ["Si", 0.1665, 0.1658, 0.0551], ["Si", 0.3335, 0.4999, 0.0559], ["Si", 0.4998, 0.8328, 0.0549], ["Si", 0.4998, 0.3323, 0.0547], ["Si", 0.6665, 0.6655, 0.0547], ["Si", 0.8322, 0.9994, 0.0545], ["Si", 0.6665, 0.1665, 0.0548], ["Si", 0.8328, 0.4998, 0.0544], ["Si", 0.9991, 0.833, 0.0542], ["Si", 0.9998, 0.3338, 0.0557], ["C", 0.1667, 0.5, 0.0688], ["C", 0.3333, 0.8333, 0.0688], ["C", 0.1667, 1.0, 0.0688], ["C", 0.3333, 0.3333, 0.0688], ["C", 0.5, 0.6667, 0.0688], ["C", 0.5, 0.1667, 0.0688], ["C", 0.6667, 0.5, 0.0688], ["C", 0.8333, 0.8333, 0.0688], ["C", 0.6667, 1.0, 0.0688], ["C", 0.8333, 0.3333, 0.0688], ["C", 0.0, 0.6667, 0.0688], ["C", 0.0, 0.1667, 0.0688], ["Si", 0.1667, 0.5, 0.1103], ["Si", 0.3333, 0.8333, 0.1103], ["Si", 0.1667, 1.0, 0.1103], ["Si", 0.3333, 0.3333, 0.1103], ["Si", 0.5, 0.6667, 0.1103], ["Si", 0.5, 0.1667, 0.1103], ["Si", 0.6667, 0.5, 0.1103], ["Si", 0.8333, 0.8333, 0.1103], ["Si", 0.6667, 1.0, 0.1103], ["Si", 0.8333, 0.3333, 0.1103], ["Si", 0.0, 0.6667, 0.1103], ["Si", 0.0, 0.1667, 0.1103], ["C", 0.1667, 0.6667, 0.1241], ["C", 0.3333, 0.0, 0.1241], ["C", 0.1667, 0.1667, 0.1241], ["C", 0.3333, 0.5, 0.1241], ["C", 0.5, 0.8333, 0.1241], ["C", 0.5, 0.3333, 0.1241], ["C", 0.6667, 0.6667, 0.1241], ["C", 0.8333, 0.0, 0.1241], ["C", 0.6667, 0.1667, 0.1241], ["C", 0.8333, 0.5, 0.1241], ["C", 0.0, 0.8333, 0.1241], ["C", 0.0, 0.3333, 0.1241], ["Si", 0.1667, 0.6667, 0.1655], ["Si", 0.3333, 0.0, 0.1655], ["Si", 0.1667, 0.1667, 0.1655], ["Si", 0.3333, 0.5, 0.1655], ["Si", 0.5, 0.8333, 0.1655], ["Si", 0.5, 0.3333, 0.1655], ["Si", 0.6667, 0.6667, 0.1655], ["Si", 0.8333, 0.0, 0.1655], ["Si", 0.6667, 0.1667, 0.1655], ["Si", 0.8333, 0.5, 0.1655], ["Si", 0.0, 0.8333, 0.1655], ["Si", 0.0, 0.3333, 0.1655], ["C", 1.0, 0.5, 0.1791], ["C", 0.1667, 0.8333, 0.1791], ["C", 0.0, 0.0, 0.1791], ["C", 0.1667, 0.3333, 0.1791], ["C", 0.3333, 0.6667, 0.1791], ["C", 0.3333, 0.1667, 0.1791], ["C", 0.5, 0.5, 0.1791], ["C", 0.6667, 0.8333, 0.1791], ["C", 0.5, 1.0, 0.1791], ["C", 0.6667, 0.3333, 0.1791], ["C", 0.8333, 0.6667, 0.1791], ["C", 0.8333, 0.1667, 0.1791], ["Si", 1.0, 0.5, 0.2206], ["Si", 0.1667, 0.8333, 0.2206], ["Si", 0.0, 0.0, 0.2206], ["Si", 0.1667, 0.3333, 0.2206], ["Si", 0.3333, 0.6667, 0.2206], ["Si", 0.3333, 0.1667, 0.2206], ["Si", 0.5, 0.5, 0.2206], ["Si", 0.6667, 0.8333, 0.2206], ["Si", 0.5, 1.0, 0.2206], ["Si", 0.6667, 0.3333, 0.2206], ["Si", 0.8333, 0.6667, 0.2206], ["Si", 0.8333, 0.1667, 0.2206], ["C", 0.1667, 0.6667, 0.2344], ["C", 0.3333, 0.0, 0.2344], ["C", 0.1667, 0.1667, 0.2344], ["C", 0.3333, 0.5, 0.2344], ["C", 0.5, 0.8333, 0.2344], ["C", 0.5, 0.3333, 0.2344], ["C", 0.6667, 0.6667, 0.2344], ["C", 0.8333, 0.0, 0.2344], ["C", 0.6667, 0.1667, 0.2344], ["C", 0.8333, 0.5, 0.2344], ["C", 0.0, 0.8333, 0.2344], ["C", 0.0, 0.3333, 0.2344], ["H", 0.1667, 0.6667, 0.2578], ["H", 0.3333, 0.0, 0.2578], ["H", 0.1667, 0.1667, 0.2578], ["H", 0.3333, 0.5, 0.2578], ["H", 0.5, 0.8333, 0.2578], ["H", 0.5, 0.3333, 0.2578], ["H", 0.6667, 0.6667, 0.2578], ["H", 0.8333, 0.0, 0.2578], ["H", 0.6667, 0.1667, 0.2578], ["H", 0.8333, 0.5, 0.2578], ["H", 0.0, 0.8333, 0.2578], ["H", 0.0, 0.3333, 0.2578], ["O", 0.6227, 0.5841, 0.7465], ["Y", 0.2286, 0.6615, 0.7919], ["Y", 0.2169, 0.3135, 0.7917], ["O", 0.6529, 0.3164, 0.9628], ["O", 0.7391, 0.8384, 0.8061], ["O", 0.6828, 0.8617, 0.6382], ["Y", 0.1966, 0.7181, 0.7197], ["O", 0.5589, 0.9263, 0.8569], ["O", 0.0099, 0.6581, 0.9073], ["Y", 0.6338, 0.6047, 0.9318], ["O", 0.3412, 0.7082, 0.8937], ["O", 0.1681, 0.832, 0.6361], ["O", 0.5091, 0.3438, 0.692], ["O", 0.1818, 0.6144, 0.8391], ["Y", 0.0321, 0.8706, 0.7996], ["O", 0.9914, 0.0169, 0.9627], ["O", 0.7661, 0.0646, 0.748], ["Y", 0.6798, 0.5205, 0.6655], ["Y", 0.167, 0.0633, 0.7341], ["O", 0.0713, 0.8247, 0.7347], ["La", 0.0269, 0.8584, 0.6708], ["O", 0.0534, 0.5497, 0.7572], ["Y", 0.8258, 0.0655, 0.7942], ["O", 0.0018, 0.2915, 0.7836], ["O", 0.7529, 0.3619, 0.7426], ["O", 0.2433, 0.0939, 0.6897], ["O", 0.5806, 0.8003, 0.7147], ["O", 0.3671, 0.9023, 0.6956], ["La", 0.3199, 0.8632, 0.8631], ["Y", 0.7936, 0.8595, 0.7324], ["O", 0.4696, 0.1614, 0.8534], ["O", 0.8192, 0.3981, 0.847], ["O", 0.9943, 0.0132, 0.6377], ["O", 0.134, 0.1288, 0.9022], ["O", 0.4945, 0.5006, 0.6386], ["O", 0.1681, 0.8298, 0.9639], ["O", 0.2921, 0.941, 0.9102], ["O", 0.654, 0.8069, 0.9638], ["O", 0.661, 0.3366, 0.6381], ["O", 0.2473, 0.871, 0.806], ["Y", 0.4151, 0.5914, 0.7364], ["La", 0.715, 0.8417, 0.8576], ["O", 0.3246, 0.1629, 0.9623], ["Y", 0.2349, 0.5017, 0.873], ["O", 0.2038, 0.1114, 0.8091], ["La", 0.2248, 0.322, 0.9374], ["Y", 0.4737, 0.1208, 0.6702], ["O", 0.2969, 0.314, 0.7457], ["O", 0.8031, 0.6881, 0.6992], ["Y", 0.5237, 0.3307, 0.7415], ["Y", 0.5407, 0.9849, 0.7324], ["O", 0.0185, 0.5141, 0.9648], ["Y", 0.8433, 0.0789, 0.67], ["La", 0.8748, 0.6159, 0.8665], ["O", 0.5193, 0.9935, 0.9634], ["Y", 0.8752, 0.6028, 0.7356], ["O", 0.8226, 0.6576, 0.9617], ["La", 0.7489, 0.9994, 0.9336], ["La", 0.8533, 0.4012, 0.9286], ["O", 0.5534, 0.3481, 0.792], ["Y", 0.0822, 0.4697, 0.6635], ["Y", 0.2957, 0.2957, 0.6682], ["La", 0.8226, 0.3965, 0.7969], ["O", 0.2916, 0.639, 0.6352], ["O", 0.6556, 0.092, 0.6911], ["O", 0.3624, 0.5485, 0.786], ["O", 0.6779, 0.1563, 0.9079], ["O", 0.9884, 0.8703, 0.848], ["O", 0.3679, 0.7663, 0.7525], ["O", 0.9958, 0.569, 0.6949], ["Y", 0.0972, 0.114, 0.8554], ["O", 0.8462, 0.6748, 0.6361], ["O", 0.406, 0.4591, 0.9029], ["Y", 0.9262, 0.3048, 0.7348], ["O", 0.6795, 0.4618, 0.9016], ["O", 0.4725, 0.4766, 0.9647], ["O", 0.6649, 0.1443, 0.8063], ["O", 0.4094, 0.0974, 0.7514], ["Y", 0.6843, 0.163, 0.8575], ["Y", 0.4733, 0.119, 0.9337], ["O", 0.8498, 0.1928, 0.9642], ["O", 0.9776, 0.9934, 0.7674], ["O", 0.4946, 0.9931, 0.6357], ["O", 0.2735, 0.3464, 0.8446], ["O", 0.8636, 0.6374, 0.7888], ["O", 0.1014, 0.4254, 0.9121], ["O", 0.3444, 0.1769, 0.6359], ["O", 0.8596, 0.2164, 0.635], ["O", 0.7816, 0.8159, 0.9066], ["La", 0.6112, 0.5933, 0.798], ["O", 0.1675, 0.3402, 0.6363], ["Y", 0.2113, 0.6873, 0.9324], ["Y", 0.4886, 0.3779, 0.8684], ["Y", 0.4226, 0.1119, 0.8028], ["O", 0.3286, 0.6435, 0.965], ["O", 0.0045, 0.2849, 0.6926], ["O", 0.28, 0.5726, 0.6969], ["La", 0.4722, 0.7902, 0.6669], ["La", 0.0521, 0.8964, 0.9267], ["O", 0.6412, 0.586, 0.8492], ["O", 0.8844, 0.0989, 0.8465], ["O", 0.9495, 0.9963, 0.7022]]}, "structure_after_r2scan": {"lattice_angstrom": [[9.228, 5.328, 0.0], [-9.228, 5.328, 0.0], [0.0, 0.0, 45.656]], "sites_fractional": [["Si", 0.0007, 0.5025, 0.5912], ["Si", 0.169, 0.8371, 0.6004], ["Si", 0.001, 0.0043, 0.602], ["Si", 0.1714, 0.3348, 0.6015], ["Si", 0.3259, 0.6602, 0.6002], ["Si", 0.3371, 0.1688, 0.6009], ["Si", 0.5014, 0.5023, 0.6023], ["Si", 0.6732, 0.8406, 0.6022], ["Si", 0.4996, 0.999, 0.6004], ["Si", 0.6654, 0.332, 0.6022], ["Si", 0.8402, 0.6738, 0.6005], ["Si", 0.8362, 0.1742, 0.6006], ["C", 0.167, 0.67, 0.5851], ["C", 0.3353, 0.0023, 0.5864], ["C", 0.1687, 0.1683, 0.5874], ["C", 0.3353, 0.4998, 0.5868], ["C", 0.4988, 0.8301, 0.5879], ["C", 0.5025, 0.3369, 0.5872], ["C", 0.6694, 0.67, 0.5882], ["C", 0.8362, 0.0061, 0.587], ["C", 0.6673, 0.1682, 0.587], ["C", 0.832, 0.5007, 0.5868], ["C", 0.003, 0.8388, 0.5866], ["C", 0.0055, 0.337, 0.5861], ["Si", 0.1673, 0.6679, 0.5438], ["Si", 0.3335, 0.0008, 0.5454], ["Si", 0.1672, 0.1667, 0.5458], ["Si", 0.3344, 0.4995, 0.5455], ["Si", 0.5001, 0.8322, 0.5459], ["Si", 0.5002, 0.3337, 0.5458], ["Si", 0.6668, 0.6675, 0.5461], ["Si", 0.8333, 0.0005, 0.5457], ["Si", 0.6658, 0.1663, 0.5456], ["Si", 0.8319, 0.4997, 0.5444], ["Si", 0.0005, 0.8353, 0.5455], ["Si", 0.0013, 0.3332, 0.5442], ["C", 0.1667, 0.5, 0.5314], ["C", 0.3333, 0.8333, 0.5314], ["C", 0.1667, 1.0, 0.5314], ["C", 0.3333, 0.3333, 0.5314], ["C", 0.5, 0.6667, 0.5314], ["C", 0.5, 0.1667, 0.5314], ["C", 0.6667, 0.5, 0.5314], ["C", 0.8333, 0.8333, 0.5314], ["C", 0.6667, 1.0, 0.5314], ["C", 0.8333, 0.3333, 0.5314], ["C", 0.0, 0.6667, 0.5314], ["C", 0.0, 0.1667, 0.5314], ["Si", 0.1667, 0.5, 0.4899], ["Si", 0.3333, 0.8333, 0.4899], ["Si", 0.1667, 1.0, 0.4899], ["Si", 0.3333, 0.3333, 0.4899], ["Si", 0.5, 0.6667, 0.4899], ["Si", 0.5, 0.1667, 0.4899], ["Si", 0.6667, 0.5, 0.4899], ["Si", 0.8333, 0.8333, 0.4899], ["Si", 0.6667, 1.0, 0.4899], ["Si", 0.8333, 0.3333, 0.4899], ["Si", 0.0, 0.6667, 0.4899], ["Si", 0.0, 0.1667, 0.4899], ["C", 0.1667, 0.6667, 0.4761], ["C", 0.3333, 0.0, 0.4761], ["C", 0.1667, 0.1667, 0.4761], ["C", 0.3333, 0.5, 0.4761], ["C", 0.5, 0.8333, 0.4761], ["C", 0.5, 0.3333, 0.4761], ["C", 0.6667, 0.6667, 0.4761], ["C", 0.8333, 0.0, 0.4761], ["C", 0.6667, 0.1667, 0.4761], ["C", 0.8333, 0.5, 0.4761], ["C", 0.0, 0.8333, 0.4761], ["C", 0.0, 0.3333, 0.4761], ["Si", 0.1667, 0.6667, 0.4348], ["Si", 0.3333, 0.0, 0.4348], ["Si", 0.1667, 0.1667, 0.4348], ["Si", 0.3333, 0.5, 0.4348], ["Si", 0.5, 0.8333, 0.4348], ["Si", 0.5, 0.3333, 0.4348], ["Si", 0.6667, 0.6667, 0.4348], ["Si", 0.8333, 0.0, 0.4348], ["Si", 0.6667, 0.1667, 0.4348], ["Si", 0.8333, 0.5, 0.4348], ["Si", 0.0, 0.8333, 0.4348], ["Si", 0.0, 0.3333, 0.4348], ["C", 1.0, 0.5, 0.4211], ["C", 0.1667, 0.8333, 0.4211], ["C", 0.0, 0.0, 0.4211], ["C", 0.1667, 0.3333, 0.4211], ["C", 0.3333, 0.6667, 0.4211], ["C", 0.3333, 0.1667, 0.4211], ["C", 0.5, 0.5, 0.4211], ["C", 0.6667, 0.8333, 0.4211], ["C", 0.5, 1.0, 0.4211], ["C", 0.6667, 0.3333, 0.4211], ["C", 0.8333, 0.6667, 0.4211], ["C", 0.8333, 0.1667, 0.4211], ["Si", 1.0, 0.5, 0.3796], ["Si", 0.1667, 0.8333, 0.3796], ["Si", 0.0, 0.0, 0.3796], ["Si", 0.1667, 0.3333, 0.3796], ["Si", 0.3333, 0.6667, 0.3796], ["Si", 0.3333, 0.1667, 0.3796], ["Si", 0.5, 0.5, 0.3796], ["Si", 0.6667, 0.8333, 0.3796], ["Si", 0.5, 1.0, 0.3796], ["Si", 0.6667, 0.3333, 0.3796], ["Si", 0.8333, 0.6667, 0.3796], ["Si", 0.8333, 0.1667, 0.3796], ["C", 0.1667, 0.6667, 0.3658], ["C", 0.3333, 0.0, 0.3658], ["C", 0.1667, 0.1667, 0.3658], ["C", 0.3333, 0.5, 0.3658], ["C", 0.5, 0.8333, 0.3658], ["C", 0.5, 0.3333, 0.3658], ["C", 0.6667, 0.6667, 0.3658], ["C", 0.8333, 0.0, 0.3658], ["C", 0.6667, 0.1667, 0.3658], ["C", 0.8333, 0.5, 0.3658], ["C", 0.0, 0.8333, 0.3658], ["C", 0.0, 0.3333, 0.3658], ["H", 0.1667, 0.6667, 0.3424], ["H", 0.3333, 0.0, 0.3424], ["H", 0.1667, 0.1667, 0.3424], ["H", 0.3333, 0.5, 0.3424], ["H", 0.5, 0.8333, 0.3424], ["H", 0.5, 0.3333, 0.3424], ["H", 0.6667, 0.6667, 0.3424], ["H", 0.8333, 0.0, 0.3424], ["H", 0.6667, 0.1667, 0.3424], ["H", 0.8333, 0.5, 0.3424], ["H", 0.0, 0.8333, 0.3424], ["H", 0.0, 0.3333, 0.3424], ["Si", 0.0033, 0.5048, 0.9994], ["Si", 0.1674, 0.8311, 0.9989], ["Si", 0.9934, 0.999, 0.9985], ["Si", 0.165, 0.3325, 0.0098], ["Si", 0.3309, 0.662, 0.9993], ["Si", 0.3341, 0.164, 0.9983], ["Si", 0.496, 0.4925, 0.9997], ["Si", 0.6611, 0.824, 0.9992], ["Si", 0.5028, 0.9952, 0.9992], ["Si", 0.6644, 0.3292, 0.9985], ["Si", 0.8315, 0.6632, 0.9975], ["Si", 0.8337, 0.1689, 0.9998], ["C", 0.1679, 0.6669, 0.0141], ["C", 0.3347, 0.9988, 0.0126], ["C", 0.1651, 0.1636, 0.0129], ["C", 0.3334, 0.4981, 0.0148], ["C", 0.4979, 0.8279, 0.0134], ["C", 0.4983, 0.329, 0.0134], ["C", 0.6643, 0.6606, 0.0131], ["C", 0.8285, 0.9976, 0.0129], ["C", 0.6666, 0.1652, 0.0135], ["C", 0.8325, 0.4979, 0.0125], ["C", 0.9986, 0.8332, 0.0119], ["C", 0.9991, 0.3348, 0.0144], ["Si", 0.1669, 0.6674, 0.0549], ["Si", 0.3342, 0.9999, 0.0543], ["Si", 0.1667, 0.1653, 0.0558], ["Si", 0.3342, 0.5007, 0.0562], ["Si", 0.4994, 0.8326, 0.0547], ["Si", 0.5005, 0.3323, 0.0546], ["Si", 0.6666, 0.6652, 0.0545], ["Si", 0.8313, 0.9985, 0.0545], ["Si", 0.6662, 0.166, 0.0546], ["Si", 0.8328, 0.5, 0.0541], ["Si", 0.9989, 0.8325, 0.054], ["Si", 0.9989, 0.3339, 0.0562], ["C", 0.1667, 0.5, 0.0688], ["C", 0.3333, 0.8333, 0.0688], ["C", 0.1667, 1.0, 0.0688], ["C", 0.3333, 0.3333, 0.0688], ["C", 0.5, 0.6667, 0.0688], ["C", 0.5, 0.1667, 0.0688], ["C", 0.6667, 0.5, 0.0688], ["C", 0.8333, 0.8333, 0.0688], ["C", 0.6667, 1.0, 0.0688], ["C", 0.8333, 0.3333, 0.0688], ["C", 0.0, 0.6667, 0.0688], ["C", 0.0, 0.1667, 0.0688], ["Si", 0.1667, 0.5, 0.1103], ["Si", 0.3333, 0.8333, 0.1103], ["Si", 0.1667, 1.0, 0.1103], ["Si", 0.3333, 0.3333, 0.1103], ["Si", 0.5, 0.6667, 0.1103], ["Si", 0.5, 0.1667, 0.1103], ["Si", 0.6667, 0.5, 0.1103], ["Si", 0.8333, 0.8333, 0.1103], ["Si", 0.6667, 1.0, 0.1103], ["Si", 0.8333, 0.3333, 0.1103], ["Si", 0.0, 0.6667, 0.1103], ["Si", 0.0, 0.1667, 0.1103], ["C", 0.1667, 0.6667, 0.1241], ["C", 0.3333, 0.0, 0.1241], ["C", 0.1667, 0.1667, 0.1241], ["C", 0.3333, 0.5, 0.1241], ["C", 0.5, 0.8333, 0.1241], ["C", 0.5, 0.3333, 0.1241], ["C", 0.6667, 0.6667, 0.1241], ["C", 0.8333, 0.0, 0.1241], ["C", 0.6667, 0.1667, 0.1241], ["C", 0.8333, 0.5, 0.1241], ["C", 0.0, 0.8333, 0.1241], ["C", 0.0, 0.3333, 0.1241], ["Si", 0.1667, 0.6667, 0.1655], ["Si", 0.3333, 0.0, 0.1655], ["Si", 0.1667, 0.1667, 0.1655], ["Si", 0.3333, 0.5, 0.1655], ["Si", 0.5, 0.8333, 0.1655], ["Si", 0.5, 0.3333, 0.1655], ["Si", 0.6667, 0.6667, 0.1655], ["Si", 0.8333, 0.0, 0.1655], ["Si", 0.6667, 0.1667, 0.1655], ["Si", 0.8333, 0.5, 0.1655], ["Si", 0.0, 0.8333, 0.1655], ["Si", 0.0, 0.3333, 0.1655], ["C", 1.0, 0.5, 0.1791], ["C", 0.1667, 0.8333, 0.1791], ["C", 0.0, 0.0, 0.1791], ["C", 0.1667, 0.3333, 0.1791], ["C", 0.3333, 0.6667, 0.1791], ["C", 0.3333, 0.1667, 0.1791], ["C", 0.5, 0.5, 0.1791], ["C", 0.6667, 0.8333, 0.1791], ["C", 0.5, 1.0, 0.1791], ["C", 0.6667, 0.3333, 0.1791], ["C", 0.8333, 0.6667, 0.1791], ["C", 0.8333, 0.1667, 0.1791], ["Si", 1.0, 0.5, 0.2206], ["Si", 0.1667, 0.8333, 0.2206], ["Si", 0.0, 0.0, 0.2206], ["Si", 0.1667, 0.3333, 0.2206], ["Si", 0.3333, 0.6667, 0.2206], ["Si", 0.3333, 0.1667, 0.2206], ["Si", 0.5, 0.5, 0.2206], ["Si", 0.6667, 0.8333, 0.2206], ["Si", 0.5, 1.0, 0.2206], ["Si", 0.6667, 0.3333, 0.2206], ["Si", 0.8333, 0.6667, 0.2206], ["Si", 0.8333, 0.1667, 0.2206], ["C", 0.1667, 0.6667, 0.2344], ["C", 0.3333, 0.0, 0.2344], ["C", 0.1667, 0.1667, 0.2344], ["C", 0.3333, 0.5, 0.2344], ["C", 0.5, 0.8333, 0.2344], ["C", 0.5, 0.3333, 0.2344], ["C", 0.6667, 0.6667, 0.2344], ["C", 0.8333, 0.0, 0.2344], ["C", 0.6667, 0.1667, 0.2344], ["C", 0.8333, 0.5, 0.2344], ["C", 0.0, 0.8333, 0.2344], ["C", 0.0, 0.3333, 0.2344], ["H", 0.1667, 0.6667, 0.2578], ["H", 0.3333, 0.0, 0.2578], ["H", 0.1667, 0.1667, 0.2578], ["H", 0.3333, 0.5, 0.2578], ["H", 0.5, 0.8333, 0.2578], ["H", 0.5, 0.3333, 0.2578], ["H", 0.6667, 0.6667, 0.2578], ["H", 0.8333, 0.0, 0.2578], ["H", 0.6667, 0.1667, 0.2578], ["H", 0.8333, 0.5, 0.2578], ["H", 0.0, 0.8333, 0.2578], ["H", 0.0, 0.3333, 0.2578], ["O", 0.6576, 0.584, 0.7454], ["Y", 0.3052, 0.6862, 0.7934], ["Y", 0.2612, 0.3172, 0.7922], ["O", 0.6546, 0.3189, 0.9627], ["O", 0.6305, 0.8175, 0.8102], ["O", 0.6862, 0.8588, 0.6379], ["Y", 0.2176, 0.7232, 0.7238], ["O", 0.5424, 0.937, 0.8605], ["O", 0.0083, 0.6633, 0.9061], ["Y", 0.6417, 0.6057, 0.9323], ["O", 0.3138, 0.6914, 0.8882], ["O", 0.1716, 0.8269, 0.6354], ["O", 0.5239, 0.347, 0.6921], ["O", 0.1644, 0.5486, 0.8291], ["Y", 0.0686, 0.8529, 0.7963], ["O", 0.9922, 0.0179, 0.963], ["O", 0.7751, 0.0467, 0.7478], ["Y", 0.6875, 0.5243, 0.6651], ["Y", 0.1837, 0.0708, 0.7355], ["O", 0.0918, 0.829, 0.7421], ["La", 0.0444, 0.86, 0.671], ["O", 0.0998, 0.5749, 0.7635], ["Y", 0.8119, 0.0346, 0.7961], ["O", 0.0185, 0.2596, 0.7814], ["O", 0.7812, 0.3649, 0.7442], ["O", 0.2635, 0.0914, 0.6917], ["O", 0.598, 0.7866, 0.71], ["O", 0.3765, 0.8988, 0.696], ["La", 0.3034, 0.8786, 0.8637], ["Y", 0.8028, 0.8451, 0.7311], ["O", 0.4754, 0.1685, 0.8514], ["O", 0.8603, 0.4059, 0.8556], ["O", 0.9975, 0.007, 0.638], ["O", 0.1101, 0.1257, 0.9031], ["O", 0.4985, 0.5011, 0.6389], ["O", 0.1695, 0.8244, 0.9634], ["O", 0.2941, 0.957, 0.9102], ["O", 0.658, 0.8097, 0.9634], ["O", 0.6664, 0.3392, 0.638], ["O", 0.2951, 0.8801, 0.8085], ["Y", 0.4357, 0.5816, 0.7342], ["La", 0.6445, 0.8188, 0.8603], ["O", 0.3249, 0.1628, 0.9624], ["Y", 0.2108, 0.4776, 0.8715], ["O", 0.2136, 0.0915, 0.7922], ["La", 0.2275, 0.3231, 0.937], ["Y", 0.4856, 0.1233, 0.6706], ["O", 0.3175, 0.3179, 0.7401], ["O", 0.8317, 0.6884, 0.6986], ["Y", 0.5455, 0.3329, 0.7418], ["Y", 0.5589, 0.9821, 0.7307], ["O", 0.0162, 0.5119, 0.9642], ["Y", 0.8573, 0.0761, 0.6697], ["La", 0.8679, 0.6206, 0.8647], ["O", 0.5171, 0.9925, 0.9636], ["Y", 0.8951, 0.5966, 0.7362], ["O", 0.8263, 0.6607, 0.9616], ["La", 0.7644, 0.0041, 0.9334], ["La", 0.8515, 0.4009, 0.9266], ["O", 0.502, 0.3462, 0.791], ["Y", 0.1034, 0.4731, 0.6675], ["Y", 0.3058, 0.2943, 0.6699], ["La", 0.9334, 0.4233, 0.8046], ["O", 0.2876, 0.6344, 0.635], ["O", 0.6683, 0.0871, 0.6897], ["O", 0.3986, 0.5481, 0.7825], ["O", 0.6849, 0.1571, 0.9088], ["O", 0.052, 0.8756, 0.847], ["O", 0.4046, 0.7672, 0.7503], ["O", 0.0238, 0.5808, 0.6976], ["Y", 0.0768, 0.0905, 0.8571], ["O", 0.8536, 0.6733, 0.6358], ["O", 0.3864, 0.4502, 0.9006], ["Y", 0.9286, 0.2758, 0.737], ["O", 0.6667, 0.453, 0.9014], ["O", 0.4733, 0.4776, 0.9644], ["O", 0.6983, 0.1687, 0.8082], ["O", 0.4521, 0.1025, 0.7506], ["Y", 0.6893, 0.1714, 0.8576], ["Y", 0.4811, 0.1241, 0.9343], ["O", 0.8534, 0.1933, 0.9645], ["O", 0.8982, 0.8932, 0.7762], ["O", 0.4968, 0.9929, 0.6358], ["O", 0.2568, 0.3112, 0.8439], ["O", 0.8858, 0.6189, 0.7995], ["O", 0.0971, 0.4225, 0.9132], ["O", 0.3463, 0.1736, 0.6366], ["O", 0.8601, 0.2082, 0.6352], ["O", 0.7773, 0.8084, 0.905], ["La", 0.6528, 0.6146, 0.7967], ["O", 0.1723, 0.3358, 0.6375], ["Y", 0.2041, 0.674, 0.9313], ["Y", 0.4804, 0.3719, 0.867], ["Y", 0.4522, 0.1214, 0.8007], ["O", 0.325, 0.6384, 0.9644], ["O", 0.0114, 0.2799, 0.6936], ["O", 0.2925, 0.5661, 0.6967], ["La", 0.477, 0.7894, 0.666], ["La", 0.0528, 0.8938, 0.9278], ["O", 0.6295, 0.5797, 0.8482], ["O", 0.8648, 0.0638, 0.8467], ["O", 0.9778, 0.0034, 0.7057]]}, "definitions": "The barrier for holes is the channel's valence edge less the insulator's, and that for electrons is the insulator's conduction edge less the channel's. By our own rule, the glass's valence edge passes over one filled level for every 20 anions, which in oxides usually puts it 0.2 to 0.7 eV under the highest, and with nitrogen can put it further. Its conduction edge passes over up to as many empty levels that are spread over fewer than ten atoms.", "notes_on_the_results": {"caveats": ["Half or more of this design's stacks partly crystallised, so its mean barriers aren't those of a wholly amorphous insulator."]}, "run_times": ["r²SCAN and HSE06 on the channel's crystal (8 atoms): 8 s on 16 vCPUs (Intel Xeon).", "melt, quench and vibrations of the glass with PET-MAD, 6 runs (100 atoms): 832 to 2,597 s each on 4 vCPUs (AMD EPYC, Intel Xeon).", "r²SCAN relaxation of the glass in the DFT code, 6 runs (100 atoms): 227 to 1,230 s each on 16 vCPUs (AMD EPYC, Intel Xeon).", "levels of the glass in the DFT code, once with HSE06 and twice with dielectric-dependent PBE0, 6 runs (100 atoms): 257 to 432 s each on 16 vCPUs (AMD EPYC, Intel Xeon).", "melt and quench of the insulator on the channel with PET-MAD, 10 runs (270 atoms): 1,008 to 3,319 s each on 16 vCPUs (AMD EPYC).", "r²SCAN relaxation of the stack in the DFT code, 10 runs (366 atoms): 170 to 353 s each on 16 vCPUs (AMD EPYC, Intel Xeon)."]}